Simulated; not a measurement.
{"formula": "ZnO", "crystal": "ZnO", "space_group": "P6_3mc", "property": "how much a point defect lowers the lattice thermal conductivity", "of": {"defect": "As on Zn's site", "site": "2b (0.3333, 0.6667, -0.0003)", "charge": 1, "unpaired_electrons": 0, "guest's_distance_from_that_site_in_r²SCAN_Å": 0.1, "masses_amu": {"As": 74.9, "Zn": 65.4}, "1e20_per_cm3_as_percent_of_the_atoms": 0.12}, "series": ["Defects on Zn's site in ZnO, at a charge of +1, as scatterers of heat", "As on Zn's site in ZnO, at each charge, as a scatterer of heat", "As on Zn's site in different crystals, at a charge of +1, as a scatterer of heat"], "method": {"programs": "VASP 6.6.1 for the forces, phono3py 4.13 for three-phonon scattering and the Boltzmann equation, FourPhonon 1.3 for four-phonon scattering, and our own scripts for the sum over the three lowest branches, isotope scattering (by Tamura's formula), relaxations, force constants and T-matrix", "steps": ["The defect's spin and starting structure were taken from a separate search of ours in VASP, among several structures.", "It was relaxed in r²SCAN in supercells of 72 and 192 sites, and from r²SCAN's structure in HSE06 and in PBEsol in 72, each at that method's own lattice constants, in a uniform background charge. Since one k-point can distort a defect in the small supercell, r²SCAN relaxed it there with 3 symmetric ones, and the force that one alone then leaves was taken out of the other two methods' first relaxations. Its distances and stretching constants are given for the large supercell in r²SCAN, and for the small one in the other two.", "In each of those, force constants were calculated for the guest and its first neighbours, and for any far-moved or spin-bearing atoms and their neighbours, by moves of ±0.02 Å, with symmetry used for equivalent atoms. In r²SCAN's small supercell that was done for the nearest 18 atoms, out to about the second neighbours, and every method takes the outer ones' part from there. HSE06 and PBEsol take the change from the small supercell to the large one from r²SCAN. Further out, to about 9 Å, the change in the force constants comes from the defect's strain and the pure crystal's third-order constants.", "Each phonon's rate of scattering is the T-matrix's, which holds to all orders for one defect in an endless crystal (after Mingo and others, 2010). It's averaged over the defect's orientations, multiplied by the concentration, and added to the phonon's other rates. A rate that is given for a frequency is a weighted mean over the phonons within about 12% of it, each scaled to it as the fourth power (or within about 20% and as the square, for the pure crystal's). So near a sharp resonance it can be far from the rate at that very frequency. Mass and bonds interfere, so their separate parts don't add up to the whole. A resonance here is a frequency at which one scattering channel's phase shift rises through an odd multiple of π/2, where that channel scatters as strongly as it can. It may be sharp or very broad, and is counted only if the shift goes on by at least 0.1π before it falls back. The shifts are found with the crystal's spectrum smoothed over about 0.2% of its highest frequency, so a resonance that needs a sharper feature of that spectrum, such as a flat band's edge, isn't counted. In 200 tests on coarser grids of frequencies and wavevectors, 96% gave the same result within 3%. In the others the lowest resonance moved by up to 60%, or was found on only one grid.", "The pure crystal was relaxed in each method, at 0 K and with no thermal expansion. HSE06's was relaxed in r²SCAN with the hybrid's change in the forces and stress added, as found in a supercell of 72 atoms.", "Its harmonic force constants come from moving each atom by ±0.02 Å, in r²SCAN in a supercell of 192 atoms. HSE06's and PBEsol's are those, plus the method's own difference from r²SCAN in 72 atoms. Each supercell has one k-point, away from Γ, and a cutoff of 420 eV. The dipoles' long-range part has VASP's Born charges in PBEsol, and the electronic permittivity in r²SCAN from our DFT code. It's multiplied by 1.09 in HSE06 and 0.88 in PBEsol, as fitted to their distant force constants.", "Its third- and fourth-order constants were fitted to the forces in small, randomly shaken supercells, in r²SCAN and in PBEsol. HSE06 has no fit of its own. It takes r²SCAN's, with the third order multiplied by 0.94, the ratio of the two methods' cubic forces in one shaken supercell.", "The conductivity is the lattice's alone, with three-phonon, four-phonon and natural isotope scattering, and is a mean over directions unless one is named. Relaxation times were summed over a mesh of 10,625 wavevectors, except in the three lowest branches, which our own script summed over 6,000 distinct ones that crowd towards Γ. There the three- and four-phonon rates are interpolated, with the three-phonon ones near Γ calculated on meshes two and four times as fine. For longer waves than were calculated, both are taken to fall as the square of the frequency. What the full solution of the Boltzmann equation adds to the relaxation times' result was taken from a mesh of 2,025 wavevectors, and the tunnelling between branches was added."], "known_error": "This method missed our pass mark against measurements at 300 K. For 11 impurities that give few free carriers, r²SCAN's added thermal resistivity is typically off by a factor of 1.6, either way, where the mark was 1.5. The worst three are off by 2.5 to 3, and the conductivity itself typically by 22%. Of 21 pairs of their samples that differ clearly, 15 are in the right order. A twelfth impurity gave no result. No oxide is in that check. It's much worse for dopants that give free carriers. For five in Si, 3C-SiC and GaN, the measured added resistivity is typically four times r²SCAN's, and can be far more, probably because the carriers' own scattering is left out. So these values aren't those of a crystal with that many free carriers. The change in the force constants is cut off beyond the nearest atoms, in every method alike. Against r²SCAN's own forces for a frozen sound wave, on ten dopants, that put the bonds' part of the scattering off by about 10% in the middle of the acoustic band, and by a typical factor of 1.5 (2.7 at worst) at the lowest frequencies tested, either way. Against published calculations of 12 defects, r²SCAN's added resistivity is within 40% for nine. For three shallow dopants it's about two to four times smaller than theirs, which we haven't explained."}, "results": {"r²SCAN": {"mean_conductivity_at_300_K_without_free_carriers_W_per_m_K": {"pure": 45.6, "1e17 per cm³": 45.5, "1e18 per cm³": 44.9, "1e19 per cm³": 39.7, "1e20 per cm³": 22.7, "1e21 per cm³": 7.26}, "defects_per_cm3_that_lower_it_by": {"a tenth": 7.3e+18, "half": 9.8e+19}, "with_1e20_defects_per_cm3": {"fall_at_300_K_percent": 50, "added_thermal_resistivity_at_300_K_m_K_per_kW": 22, "conductivity_at_300_K_with_part_of_the_scattering_W_per_m_K": {"the change of mass alone": 45.2, "the change of the bonds alone": 22.9}, "other_conductivities_W_per_m_K": {"across c, at 300 K": {"pure": 44.1, "with_defects": 21.7}, "along c, at 300 K": {"pure": 48.6, "with_defects": 24.5}, "at 200 K": {"pure": 77.9, "with_defects": 30.1}, "at 400 K": {"pure": 31.5, "with_defects": 18.2}, "at 600 K": {"pure": 18.9, "with_defects": 12.9}, "with boundaries that limit free paths to 20 nm, at 300 K": {"pure": 11.0, "with_defects": 8.24}, "with boundaries that limit free paths to 100 nm, at 300 K": {"pure": 22.2, "with_defects": 13.1}, "with boundaries that limit free paths to 1000 nm, at 300 K": {"pure": 36.3, "with_defects": 18.0}}, "below_which_half_of_the_heat_is_carried_by_relaxation_times_at_300_K": {"frequency_THz": {"pure": 2.4}, "free_path_nm": {"pure": 98}}, "mean_scattering_rates_of_phonons_at_300_K_per_ns": {"1.5 THz": {"by_the_defects": 32, "by_their_mass_alone": 0.023, "by_their_bonds_alone": 28, "in_the_pure_crystal": 14}, "2 THz": {"by_the_defects": 110, "by_their_mass_alone": 0.09, "by_their_bonds_alone": 100, "in_the_pure_crystal": 22}, "3 THz": {"by_the_defects": 64, "by_their_mass_alone": 1.3, "by_their_bonds_alone": 64, "in_the_pure_crystal": 72}, "4 THz": {"by_the_defects": 69, "by_their_mass_alone": 1.5, "by_their_bonds_alone": 68, "in_the_pure_crystal": 120}}}, "lowest_resonance": {"frequency_THz": 2.0}, "the_guest's_neighbours": [{"to": "2 O", "distance_Å": 1.85, "stretching_constant_eV_per_Å2": 11.5}, {"to": "1 O", "distance_Å": 1.86, "stretching_constant_eV_per_Å2": 10.4}, {"to": "1 O", "distance_Å": 2.55, "stretching_constant_eV_per_Å2": 0.0}], "Zn's_neighbours_in_the_pure_crystal": [{"to": "3 O", "distance_Å": 1.97, "stretching_constant_eV_per_Å2": 6.0}, {"to": "1 O", "distance_Å": 1.98, "stretching_constant_eV_per_Å2": 5.6}], "principal_stiffnesses_against_moving_that_atom_alone_eV_per_Å2": {"As": [18.0, 18.3, 20.5], "Zn in the pure crystal": [10.8, 11.5, 11.5]}}, "HSE06": {"mean_conductivity_at_300_K_without_free_carriers_W_per_m_K": {"pure": 51.5, "1e17 per cm³": 51.4, "1e18 per cm³": 50.5, "1e19 per cm³": 43.7, "1e20 per cm³": 23.9, "1e21 per cm³": 7.85}, "defects_per_cm3_that_lower_it_by": {"a tenth": 5.9e+18, "half": 8.3e+19}, "with_1e20_defects_per_cm3": {"fall_at_300_K_percent": 54, "added_thermal_resistivity_at_300_K_m_K_per_kW": 22, "conductivity_at_300_K_with_part_of_the_scattering_W_per_m_K": {"the change of mass alone": 51.2, "the change of the bonds alone": 24.3}, "other_conductivities_W_per_m_K": {"across c, at 300 K": {"pure": 50.4, "with_defects": 23.5}, "along c, at 300 K": {"pure": 53.7, "with_defects": 24.9}, "at 200 K": {"pure": 88.8, "with_defects": 32.0}, "at 400 K": {"pure": 35.4, "with_defects": 19.2}, "at 600 K": {"pure": 21.1, "with_defects": 13.7}, "with boundaries that limit free paths to 20 nm, at 300 K": {"pure": 11.0, "with_defects": 8.03}, "with boundaries that limit free paths to 100 nm, at 300 K": {"pure": 22.6, "with_defects": 12.7}, "with boundaries that limit free paths to 1000 nm, at 300 K": {"pure": 39.1, "with_defects": 17.9}}, "below_which_half_of_the_heat_is_carried_by_relaxation_times_at_300_K": {"frequency_THz": {"pure": 2.3}, "free_path_nm": {"pure": 140}}, "mean_scattering_rates_of_phonons_at_300_K_per_ns": {"1.5 THz": {"by_the_defects": 28, "by_their_mass_alone": 0.02, "by_their_bonds_alone": 25, "in_the_pure_crystal": 11}, "2 THz": {"by_the_defects": 120, "by_their_mass_alone": 0.075, "by_their_bonds_alone": 110, "in_the_pure_crystal": 18}, "3 THz": {"by_the_defects": 73, "by_their_mass_alone": 1.1, "by_their_bonds_alone": 72, "in_the_pure_crystal": 66}, "4 THz": {"by_the_defects": 78, "by_their_mass_alone": 1.6, "by_their_bonds_alone": 77, "in_the_pure_crystal": 130}}}, "lowest_resonance": {"frequency_THz": 2.1}, "the_guest's_neighbours": [{"to": "2 O", "distance_Å": 1.83, "stretching_constant_eV_per_Å2": 13.7}, {"to": "1 O", "distance_Å": 1.85, "stretching_constant_eV_per_Å2": 12.1}, {"to": "1 O", "distance_Å": 2.62, "stretching_constant_eV_per_Å2": -0.3}], "Zn's_neighbours_in_the_pure_crystal": [{"to": "3 O", "distance_Å": 1.98, "stretching_constant_eV_per_Å2": 5.6}, {"to": "1 O", "distance_Å": 1.99, "stretching_constant_eV_per_Å2": 5.2}], "principal_stiffnesses_against_moving_that_atom_alone_eV_per_Å2": {"As": [19.4, 20.0, 22.2], "Zn in the pure crystal": [10.6, 11.4, 11.4]}}, "PBEsol": {"mean_conductivity_at_300_K_without_free_carriers_W_per_m_K": {"pure": 44.0, "1e17 per cm³": 43.6, "1e18 per cm³": 41.6, "1e19 per cm³": 33.5, "1e20 per cm³": 16.5, "1e21 per cm³": 3.84}, "defects_per_cm3_that_lower_it_by": {"a tenth": 2.4e+18, "half": 5e+19}, "with_1e20_defects_per_cm3": {"fall_at_300_K_percent": 63, "added_thermal_resistivity_at_300_K_m_K_per_kW": 38, "conductivity_at_300_K_with_part_of_the_scattering_W_per_m_K": {"the change of mass alone": 43.6, "the change of the bonds alone": 16.4}, "other_conductivities_W_per_m_K": {"across c, at 300 K": {"pure": 42.8, "with_defects": 15.7}, "along c, at 300 K": {"pure": 46.3, "with_defects": 18.0}, "at 200 K": {"pure": 75.2, "with_defects": 19.9}, "at 400 K": {"pure": 30.4, "with_defects": 13.8}, "at 600 K": {"pure": 17.9, "with_defects": 10.1}, "with boundaries that limit free paths to 20 nm, at 300 K": {"pure": 10.4, "with_defects": 7.95}, "with boundaries that limit free paths to 100 nm, at 300 K": {"pure": 20.8, "with_defects": 12.4}, "with boundaries that limit free paths to 1000 nm, at 300 K": {"pure": 34.5, "with_defects": 15.3}}, "below_which_half_of_the_heat_is_carried_by_relaxation_times_at_300_K": {"frequency_THz": {"pure": 2.2}, "free_path_nm": {"pure": 110}}, "mean_scattering_rates_of_phonons_at_300_K_per_ns": {"1.5 THz": {"by_their_mass_alone": 0.024, "in_the_pure_crystal": 13}, "2 THz": {"by_their_mass_alone": 0.1, "in_the_pure_crystal": 22}, "3 THz": {"by_their_mass_alone": 1.3, "in_the_pure_crystal": 77}, "4 THz": {"by_their_mass_alone": 1.4, "in_the_pure_crystal": 120}}}, "the_guest's_neighbours": [{"to": "2 O", "distance_Å": 1.9, "stretching_constant_eV_per_Å2": 8.8}, {"to": "1 O", "distance_Å": 1.93, "stretching_constant_eV_per_Å2": 6.9}, {"to": "1 O", "distance_Å": 2.29, "stretching_constant_eV_per_Å2": 0.6}], "Zn's_neighbours_in_the_pure_crystal": [{"to": "4 O", "distance_Å": 1.97, "stretching_constant_eV_per_Å2": 5.6}], "principal_stiffnesses_against_moving_that_atom_alone_eV_per_Å2": {"As": [13.7, 14.1, 14.4], "Zn in the pure crystal": [10.4, 10.9, 10.9]}}}, "structure": {"host": {"cell_in_Å": {"r²SCAN": {"a": 3.241, "c": 5.22}, "HSE06": {"a": 3.255, "c": 5.244}, "PBEsol": {"a": 3.236, "c": 5.225}}, "sites_in_r²SCAN": [["Zn", "2b", 0.3333, 0.6667, -0.0003], ["O", "2b", 0.3333, 0.6667, 0.3793]], "starting_structure": "a measured one from the Crystallography Open Database"}, "the_guest's_place_in_r²SCAN_as_fractions_of_the_cell": [0.298, 0.648, 0.0], "nearby_atoms_in_r²SCAN_in_Å_from_the_guest_with_x_along_a_and_y_in_the_plane_of_a_and_b": [["As", 0.0, 0.0, 0.0], ["O", 1.62, -0.73, -0.52], ["O", 0.17, 1.77, -0.52], ["O", 0.2, 0.12, 1.85], ["O", -2.08, -1.19, -0.87], ["Zn", -1.56, -0.9, 2.59], ["O", 0.02, 0.01, -3.21], ["Zn", -1.58, 2.85, 0.01], ["Zn", 1.68, -2.79, 0.01], ["Zn", 1.68, -0.88, -2.67], ["Zn", 0.08, 1.89, -2.67], ["Zn", -1.64, -2.85, -0.04], ["Zn", -3.29, 0.01, -0.04], ["Zn", -1.65, -0.95, -2.71], ["Zn", 1.8, -0.9, 2.65], ["Zn", 0.12, 2.01, 2.65], ["Zn", 3.38, 0.12, 0.05], ["Zn", 1.79, 2.87, 0.05]]}, "notes": {"on all the methods": ["These values are for this defect alone, spread at random, with no clusters or precipitates. The higher concentrations may be far more than the crystal can dissolve.", "A charged defect comes with free carriers or with other defects that balance its charge, and their own scattering is left out, as is any heat that carriers conduct. For a shallow dopant, the free carriers can scatter more than the dopant does.", "The charge's pull on the ions is included only within the supercell. In 16 tests in r²SCAN, carrying it on to 11 Å by Coulomb's law typically raised the added resistivity by about 10% (from −4 to +21%), so it's probably a little low here, unless other charges screen that pull. The rates at the lowest frequencies typically rose by half, and at most nearly threefold, while some others fell. In 56 more tests it moved the lowest resonance by over 10% in about a tenth, and at most by a factor of two.", "Spin–orbit coupling is left out.", "In r²SCAN, the added resistivity at 1e20 per cm³ changes by 4.3% without the finest mesh of wavevectors, by relaxation times, and by 1.3% if the second neighbours' own force constants come from the strain alone.", "The pure crystal's own force constants and scattering rates were calculated once beforehand, in 715 core-hours, which the runs below leave out.", "VASP prints its BRMIX warning once in a charged cell's first, rough run, since that starts from neutral atoms' density. That one is harmless."], "on PBEsol": ["An atom beside the defect is held so loosely that it would move by 0.47 Å (root mean square) along its softest direction at 300 K, against 0.09 Å in the pure crystal. Harmonic force constants describe that poorly, so these values are rough.", "Relaxed with one k-point, it left r²SCAN's structure. So it was relaxed again with 3 symmetric ones, from both structures. The lower result is used, or that from r²SCAN's if they lie within 3 meV. That structure still differs from r²SCAN's."]}, "run_times": ["r²SCAN relaxation in VASP, 6 runs (72 to 192 atoms): 443 to 2,415 s each on 32 vCPUs (AMD EPYC, Intel Xeon).", "r²SCAN relaxation in VASP (72 atoms): 134 s on 16 vCPUs (Intel Xeon).", "r²SCAN force constants in VASP, 3 runs (72 atoms): 2,019 to 2,517 s each on 16 vCPUs (AMD EPYC).", "the change in the force constants, and the supercell's stability, 10 runs: 1 to 2 s each on 4 vCPUs (AMD EPYC, Intel Xeon).", "r²SCAN force constants in VASP, 6 runs (192 atoms): 2,396 to 7,765 s each on 32 vCPUs (AMD EPYC, Intel Xeon).", "the T-matrix, and the Boltzmann equation in phono3py, 3 runs: 226 to 279 s each on 16 vCPUs (AMD EPYC, Intel Xeon).", "the scattering's phase shifts, for any resonances, 3 runs: 60 to 71 s each on 16 vCPUs (Intel Xeon).", "HSE06 relaxation in VASP (72 atoms): 802 s on 32 vCPUs (AMD EPYC).", "HSE06 force constants in VASP, 6 runs (72 atoms): 1,376 to 2,109 s each on 32 vCPUs (AMD EPYC, Intel Xeon).", "PBEsol relaxation in VASP, 2 runs (72 atoms): 130 to 505 s each on 16 vCPUs (AMD EPYC).", "PBEsol force constants in VASP, 2 runs (72 atoms): 1,755 to 1,797 s each on 16 vCPUs (AMD EPYC).", "PBEsol relaxation in VASP, 2 runs (72 atoms): 737 to 915 s each on 32 vCPUs (AMD EPYC)."]}